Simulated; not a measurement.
{"formula": "Zr", "space_group": "P6_3/mmc", "property": "sound speeds, the Debye temperature, and rough estimates of the thermal conductivity", "method": {"name": "Christoffel's equation for sound, starting from the crystal as relaxed in optB86b-vdW", "program": "VASP 6.6.1", "run_in": "optB86b-vdW", "by_quantity": ["Debye temperature, longitudinal speed of sound, transverse speed of sound: optB86b-vdW, from the elastic constants"], "in_general": "The elastic constants, from strained cells in the ground state's own method, give the speeds and the Debye temperature. Cahill's model gives the conductivity of a glass, and Slack's formula a rough one for the crystal, with no scattering calculated and the anharmonicity guessed from Poisson's ratio. In our test on 51 measured crystals, with r²SCAN's elastic constants, Slack's was typically off by a factor of 2.6, either way. The ground state's own program gives the stresses. Our own scripts fit the elastic constants to them, and apply the published formulas."}, "values": {"longitudinal_sound_speed_of_a_polycrystal_in_km/s": 4.63, "shear_sound_speed_of_a_polycrystal_in_km/s": 2.23, "Debye_mean_of_the_sound_speeds_in_km/s": 2.49, "highest_sound_speed_in_any_direction_in_km/s": 5.07, "lowest_sound_speed_in_any_direction_in_km/s": 1.87, "acoustic_impedance_of_a_polycrystal_in_MRayl": 30.7, "Debye_temperature_from_the_elastic_constants_in_K": 262, "least_lattice_thermal_conductivity_at_300_K_by_Cahill's_model_in_W/(m_K)": 0.59, "lattice_thermal_conductivity_at_300_K_by_Slack's_formula_in_W/(m_K)": null}, "structure": {"cell": {"a": 3.203, "c": 5.135}, "sites": [["Zr", "2c", "1/3", "2/3", 0.25]], "relaxed_in": "optB86b-vdW", "starting_structure": "a measured one from the Crystallography Open Database"}, "notes_on_the_results": {"notes": ["Sound, from the elastic constants by VASP's optB86b-vdW: in a polycrystal 4.63 km/s lengthwise and 2.23 in shear, from a bulk modulus of 98.3 GPa, a shear modulus of 33.0 GPa and a density of 6.64 g/cm³. Its acoustic impedance is 30.7 MRayl.", "The three waves' speeds in km/s are 4.72, 2.45 and 1.87 along a; 5.07, 1.87 and 1.87 along c. Over all directions they range from 1.87 to 5.07.", "Debye temperature: 262 K, from a mean speed of 2.49 km/s, which is over the single crystal's directions and weights the slowest waves most.", "Cahill's model gives 0.59 W/(m K) at 300 K for the conductivity that its lattice would have as a glass, which is roughly the least that it could have.", "In optB86b-vdW it is a metal, whose electrons carry and scatter heat, so Slack's estimate is left out."]}, "run_times": {"this_calculation": ["The learned potential PET-OMat, finite-difference Hessian to precondition DFT's relaxation, 4 runs (2 atoms): 1 to 12 s each on 4 vCPUs (AMD EPYC), summing to 25 s.", "VASP, optB86b-vdW relaxation in a fixed cell for the elastic constants, 4 runs (2 atoms, 10,000 k-points): from 62 s (1 step) to 20 min (5 steps) on 16 vCPUs (AMD EPYC), summing to 40 min.", "Together these used 11 vCPU-hours."]}}